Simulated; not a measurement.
{"material": "amorphous SiO₂/largely crystalline HfO₂ with an oxide layer of 75% Ba and 25% Cs", "family": "dipole layers between amorphous silica and largely crystalline hafnia", "design": {"dopant": "Ba", "codopant": "Cs", "share": 25}, "added_cations_1e14_per_cm2": {"Ba": 5.44, "Cs": 1.81}, "method": "Learned potentials made this structure. NEP89 quenched the two films, and PET-MAD relaxed them, and then, with every mass set to 25 u, melted the middle of the stack at 5000 K, held it at 3200 K for 4.5 ps, cooled it to 1400 K in 9 ps and then to 100 K, and relaxed it. r²SCAN at 500 eV (PAW, Γ point, dipole correction) then relaxed it for up to 12 steps, towards 0.12 eV/Å. Atoms tagged 0 stayed where the potentials put them, and those tagged 2 moved as one body. The undoped stacks' and crystalline oxides' values were calculated beforehand in the DFT code, with the same PAW files. A threshold shift is the vacuum step of a blank, which is the same stack with a layer of HfO₂, less this stack's.", "check_against_measurements": "This method missed its check: for six elements, differences between mean shifts were 0.32 V off, where 0.25 was allowed and predicting no change gives 0.44. That supports a large change's direction, and not its size. The other quantities are unchecked. No measured shift was compared for Ba. No measured shift was compared for Cs.", "limits": "There is no silicon channel, gate metal or fixed charge, and the layer was put at the interface by hand. The potentials have no explicit long-range electrostatics. PET-MAD's energies favour large dipoles more than r²SCAN's do, so it probably exaggerates differences between layers. The slab's free faces can set its gap. The melt's height is fixed by an assumed volume for each oxide, which the added thickness mostly repeats.", "note": "This is one small glass. Its step scatters from glass to glass by 0.6 to 1.2 V, depending on the layer, so only the mean of many is a prediction. A state's shares are as the DFT code divides it among the atoms, and another division would give other shares.", "zero_of_the_shifts": "The blank only adds HfO₂ to HfO₂, which should shift nothing, yet its vacuum step lies 0.26 ± 0.05 V from that of the stack with no layer, for an unknown cause. So the zero of these shifts is unsure by about that much, and those from the blank were mostly more negative than the measured ones.", "threshold_shift_of_all_cells_V": {"mean": -1.542, "standard_error": 0.089, "cells": 127, "mean_from_the_stack_with_no_layer": -1.273}, "r2SCAN": {"vacuum_step_hafnia_less_silica_eV": -0.519, "slab_gap_eV": 4.06, "highest_filled_state_shares": {"Si": 0.01, "O": 0.93, "Hf": 0.03, "Ba": 0.02, "Cs": 0.01}, "lowest_empty_state_shares": {"Si": 0.05, "O": 0.53, "Hf": 0.03, "Ba": 0.24, "Cs": 0.16}, "threshold_shift_V": -1.259, "largest_force_left_eV_per_angstrom": 0.099, "dopants": {"Ba": {"effective_coordination_number": 5.46, "oxygen_bond_angstrom": 2.711, "share_of_its_oxygens_on_Si": 0.57, "share_of_its_oxygens_on_Hf": 0.52}, "Cs": {"effective_coordination_number": 6.2, "oxygen_bond_angstrom": 3.072, "share_of_its_oxygens_on_Si": 0.54, "share_of_its_oxygens_on_Hf": 0.54}}, "Si_O_Si_bridges": 44, "oxygens_on_one_Si": 8, "O_O_bonds": 0}, "structure_from_the_learned_potentials": {"cell_angstrom": [10.5, 10.5, 30.0], "elements": "Si O O Si O O O O O O O O O O Si O O O O Si O Si O Si O O O Si O O Si O Si Si O O O O O Si O O Si Si Si Si Si O O O O O O Si Si O O O Si Si Si Si O O O O O O Si Si O O O O O Hf O O Hf Hf O O O Hf Hf O Hf O Hf O O Hf O O O O O O O O O O Hf Hf O Hf O Hf Hf Hf O O Hf O O O O O O O O Hf O O O O O O Hf O O Hf O Hf Hf O Hf O Hf Hf Hf O O O O Ba Cs O Ba Ba O Cs O Ba O O O Ba Ba", "tags": "011000001100101101111111010100100110011011101011111001101100001100000110122221121212221222111222221221211121111121112211121121211222111122212122111111111111111", "positions_angstrom": [[5.218, 5.362, 8.013], [0.661, 5.282, 12.06], [7.822, 3.753, 9.284], [4.324, 3.213, 6.124], [1.137, 1.319, 5.94], [6.629, 0.207, 6.143], [0.399, 10.289, 8.094], [4.559, 6.758, 7.454], [10.261, 3.297, 9.274], [1.259, 0.916, 14.663], [2.836, 3.386, 5.482], [2.194, 7.564, 6.67], [8.968, 8.858, 9.677], [7.838, 1.337, 8.26], [1.28, 2.804, 9.319], [9.405, 5.649, 10.124], [4.456, 1.588, 6.253], [8.245, 9.729, 12.027], [7.256, 7.344, 11.112], [8.568, 5.499, 14.368], [5.523, 5.85, 9.585], [4.459, 9.748, 9.42], [4.769, 6.852, 11.897], [1.861, 10.457, 10.623], [0.028, 6.51, 5.522], [7.225, 1.38, 13.224], [10.154, 7.907, 7.675], [9.721, 5.891, 11.68], [5.563, 3.87, 5.248], [4.366, 4.037, 7.547], [0.916, 1.321, 13.168], [4.326, 9.26, 6.302], [7.028, 4.199, 5.95], [9.223, 4.494, 8.994], [9.711, 7.53, 11.874], [3.38, 8.829, 8.666], [7.637, 2.713, 6.158], [5.471, 8.668, 10.074], [1.028, 9.119, 10.12], [1.472, 2.885, 6.219], [3.18, 4.809, 12.385], [2.996, 7.066, 13.944], [8.372, 0.879, 12.247], [0.607, 7.782, 6.352], [1.822, 4.152, 11.878], [0.201, 0.11, 6.473], [8.499, 8.405, 11.153], [7.507, 6.637, 14.872], [8.607, 5.301, 12.693], [8.136, 4.058, 14.887], [9.807, 1.221, 12.97], [1.792, 2.91, 7.81], [9.182, 0.542, 6.162], [5.701, 7.144, 10.614], [7.425, 2.156, 9.609], [9.522, 5.233, 7.571], [3.495, 10.415, 10.54], [1.377, 1.324, 9.934], [10.381, 8.952, 8.907], [7.81, 1.194, 6.658], [5.103, 0.162, 6.694], [3.623, 8.076, 7.241], [8.454, 1.602, 10.792], [5.978, 2.191, 10.212], [5.194, 0.178, 8.302], [0.514, 9.245, 5.638], [6.644, 5.122, 7.245], [0.252, 3.848, 5.746], [9.777, 5.136, 5.984], [3.955, 6.06, 13.154], [2.074, 3.798, 10.318], [8.309, 4.967, 5.262], [1.673, 9.762, 18.798], [5.466, 8.473, 22.927], [5.468, 5.754, 22.743], [1.97, 7.008, 24.324], [1.969, 5.755, 22.743], [0.238, 2.856, 17.474], [8.959, 6.014, 20.58], [5.464, 1.753, 24.316], [7.263, 10.105, 20.995], [3.715, 0.46, 24.681], [3.736, 9.838, 21.132], [7.216, 9.591, 23.213], [0.217, 4.346, 23.23], [1.964, 3.228, 22.934], [8.69, 7.855, 16.106], [7.213, 2.9, 24.75], [8.963, 1.753, 24.318], [8.966, 3.231, 22.937], [9.053, 9.89, 18.937], [3.876, 3.393, 19.252], [8.637, 2.216, 19.86], [7.215, 8.155, 24.746], [1.96, 0.504, 22.729], [8.97, 5.759, 22.749], [8.963, 0.506, 22.73], [1.968, 8.475, 22.926], [0.081, 4.576, 21.09], [0.214, 2.9, 24.752], [5.465, 0.502, 22.728], [7.241, 4.69, 21.095], [3.716, 4.343, 23.223], [1.985, 0.2, 20.527], [0.518, 1.615, 20.358], [5.375, 5.982, 20.699], [3.718, 8.156, 24.745], [1.966, 5.892, 20.508], [7.198, 3.481, 19.235], [10.483, 3.295, 19.402], [5.671, 2.35, 19.988], [3.771, 4.493, 21.094], [5.467, 7.007, 24.325], [1.553, 0.11, 12.221], [1.653, 6.731, 18.635], [3.33, 1.463, 19.63], [7.213, 0.458, 24.685], [3.72, 5.712, 24.698], [5.488, 4.85, 18.997], [8.95, 7.313, 18.972], [8.955, 4.679, 19.03], [3.717, 9.591, 23.209], [0.075, 8.03, 16.882], [1.913, 4.17, 19.313], [7.217, 5.712, 24.703], [7.058, 8.161, 17.235], [8.967, 8.478, 22.935], [0.223, 9.688, 21.099], [9.185, 0.472, 20.615], [5.467, 3.227, 22.931], [0.224, 5.712, 24.706], [1.963, 1.753, 24.317], [6.935, 7.252, 20.463], [5.317, 0.45, 20.502], [7.371, 8.724, 19.114], [5.676, 9.86, 18.943], [0.218, 9.593, 23.211], [0.212, 0.458, 24.686], [8.969, 7.01, 24.331], [0.302, 8.219, 18.89], [7.216, 4.345, 23.228], [3.71, 6.967, 20.389], [3.714, 2.901, 24.746], [0.221, 8.156, 24.745], [5.044, 5.258, 13.992], [8.695, 1.696, 15.772], [5.821, 9.206, 13.819], [1.442, 2.801, 12.706], [1.246, 5.184, 16.657], [0.812, 8.508, 14.017], [9.938, 6.212, 14.927], [3.943, 8.095, 17.591], [3.62, 3.427, 17.313], [5.903, 4.845, 16.278], [0.272, 7.064, 20.712], [8.832, 9.403, 15.064], [7.096, 2.925, 17.409], [6.262, 3.621, 12.279], [2.182, 1.282, 16.997]]}, "structure_after_r2SCAN": {"cell_angstrom": [10.5, 10.5, 30.0], "elements": "Si O O Si O O O O O O O O O O Si O O O O Si O Si O Si O O O Si O O Si O Si Si O O O O O Si O O Si Si Si Si Si O O O O O O Si Si O O O Si Si Si Si O O O O O O Si Si O O O O O Hf O O Hf Hf O O O Hf Hf O Hf O Hf O O Hf O O O O O O O O O O Hf Hf O Hf O Hf Hf Hf O O Hf O O O O O O O O Hf O O O O O O Hf O O Hf O Hf Hf O Hf O Hf Hf Hf O O O O Ba Cs O Ba Ba O Cs O Ba O O O Ba Ba", "tags": "011000001100101101111111010100100110011011101011111001101100001100000110122221121212221222111222221221211121111121112211121121211222111122212122111111111111111", "positions_angstrom": [[5.218, 5.362, 8.013], [0.795, 5.331, 12.005], [7.847, 3.748, 9.286], [4.324, 3.213, 6.124], [1.137, 1.319, 5.94], [6.629, 0.207, 6.143], [0.399, 10.289, 8.094], [4.559, 6.758, 7.454], [10.286, 3.284, 9.289], [1.268, 0.93, 14.632], [2.836, 3.386, 5.482], [2.194, 7.564, 6.67], [8.966, 8.833, 9.666], [7.838, 1.337, 8.26], [1.309, 2.797, 9.326], [9.46, 5.635, 10.119], [4.456, 1.588, 6.253], [8.26, 9.682, 12.007], [7.263, 7.309, 11.126], [8.817, 5.263, 14.39], [5.529, 5.849, 9.576], [4.476, 9.736, 9.42], [4.728, 6.865, 11.864], [1.884, 10.445, 10.612], [0.028, 6.51, 5.522], [7.241, 1.254, 13.275], [10.154, 7.907, 7.675], [9.819, 5.878, 11.667], [5.563, 3.87, 5.248], [4.366, 4.037, 7.547], [0.926, 1.304, 13.13], [4.326, 9.26, 6.302], [7.028, 4.199, 5.95], [9.252, 4.482, 8.998], [9.748, 7.512, 11.853], [3.38, 8.829, 8.666], [7.637, 2.713, 6.158], [5.499, 8.651, 10.045], [1.036, 9.112, 10.109], [1.472, 2.885, 6.219], [3.268, 4.708, 12.442], [3.122, 6.891, 14.062], [8.366, 0.819, 12.249], [0.607, 7.782, 6.352], [1.897, 4.137, 11.864], [0.201, 0.11, 6.473], [8.517, 8.359, 11.144], [7.783, 6.357, 15.026], [8.762, 5.245, 12.702], [8.364, 3.79, 14.757], [9.825, 1.17, 12.912], [1.792, 2.91, 7.81], [9.182, 0.542, 6.162], [5.706, 7.135, 10.612], [7.404, 2.16, 9.596], [9.522, 5.233, 7.571], [3.516, 10.4, 10.54], [1.402, 1.313, 9.924], [10.381, 8.952, 8.907], [7.81, 1.194, 6.658], [5.103, 0.162, 6.694], [3.623, 8.076, 7.241], [8.383, 1.595, 10.816], [5.942, 2.227, 10.149], [5.194, 0.178, 8.302], [0.514, 9.245, 5.638], [6.644, 5.122, 7.245], [0.252, 3.848, 5.746], [9.777, 5.136, 5.984], [4.069, 5.986, 13.15], [2.136, 3.789, 10.3], [8.309, 4.967, 5.262], [2.054, 9.676, 18.632], [5.843, 8.41, 22.759], [5.844, 5.691, 22.575], [2.346, 6.945, 24.156], [2.345, 5.692, 22.575], [0.6, 2.789, 17.335], [9.301, 5.955, 20.374], [5.841, 1.69, 24.148], [7.636, 10.018, 20.828], [4.091, 0.397, 24.513], [4.109, 9.755, 20.967], [7.592, 9.528, 23.045], [0.593, 4.283, 23.062], [2.34, 3.165, 22.766], [9.04, 7.559, 16.201], [7.59, 2.837, 24.582], [9.34, 1.69, 24.15], [9.343, 3.168, 22.769], [9.43, 9.804, 18.772], [4.239, 3.296, 19.118], [9.015, 2.146, 19.731], [7.592, 8.092, 24.578], [2.336, 0.442, 22.561], [9.347, 5.696, 22.581], [9.34, 0.443, 22.562], [2.345, 8.412, 22.758], [0.454, 4.515, 20.92], [0.591, 2.837, 24.584], [5.841, 0.439, 22.56], [7.61, 4.615, 20.934], [4.093, 4.28, 23.055], [2.358, 0.111, 20.369], [0.897, 1.522, 20.154], [5.752, 5.899, 20.533], [4.094, 8.094, 24.577], [2.333, 5.812, 20.347], [7.562, 3.38, 19.114], [10.847, 3.226, 19.248], [6.03, 2.283, 19.896], [4.151, 4.423, 20.928], [5.844, 6.944, 24.157], [1.583, 0.096, 12.206], [2.057, 6.65, 18.49], [3.705, 1.374, 19.478], [7.59, 0.395, 24.517], [4.096, 5.648, 24.53], [5.851, 4.751, 18.832], [9.312, 7.224, 18.595], [9.302, 4.602, 18.861], [4.094, 9.528, 23.041], [0.549, 7.927, 16.682], [2.291, 4.089, 19.172], [7.594, 5.649, 24.535], [7.319, 8.113, 17.117], [9.344, 8.415, 22.767], [0.603, 9.614, 20.936], [9.568, 0.394, 20.453], [5.843, 3.164, 22.763], [0.601, 5.649, 24.538], [2.34, 1.69, 24.149], [7.37, 7.144, 20.272], [5.681, 0.378, 20.357], [7.725, 8.677, 18.96], [6.052, 9.829, 18.775], [0.595, 9.53, 23.043], [0.588, 0.395, 24.518], [9.346, 6.947, 24.163], [0.698, 8.133, 18.685], [7.593, 4.282, 23.06], [4.095, 6.888, 20.242], [4.091, 2.838, 24.578], [0.598, 8.093, 24.577], [5.281, 5.248, 13.87], [8.994, 1.501, 15.768], [6.262, 8.851, 14.109], [1.425, 2.793, 12.658], [1.722, 5.11, 16.463], [0.969, 8.428, 14.008], [10.201, 5.937, 14.945], [4.308, 8.042, 17.423], [3.963, 3.291, 17.172], [6.112, 4.556, 16.148], [0.583, 6.995, 20.489], [9.13, 9.041, 15.036], [7.393, 2.738, 17.324], [6.43, 3.536, 12.289], [2.479, 1.179, 16.865]]}, "run_times": ["melt and quench of 2 cells with the learned potential PET-MAD, 64 runs (159 atoms): 1,975 to 6,452 s each on 4 vCPUs (AMD EPYC, Intel Xeon).", "r²SCAN relaxation, 127 runs (159 atoms): 155 to 1,009 s each on 16 vCPUs (AMD EPYC, Intel Xeon).", "HSE06 single point, 4 runs (159 atoms): 439 to 896 s each on 16 vCPUs (AMD EPYC, Intel Xeon).", "r²SCAN relaxation (159 atoms): 468 s on 16 vCPUs (AMD EPYC)."]}